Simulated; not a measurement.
{"formula": "TlCu2TaS4", "space_group": "Ama2", "property": "refractive index and optical absorption", "method": {"name": "r²SCAN by independent particles, moved to HSE06's gap, without excitons, local fields, phonons or spin–orbit coupling", "program": "dft", "known_error": "In our tests on 54 crystals with direct gaps over 1.2 eV, it missed the refractive index measured below the gap by 3% on average, while Abbe numbers were about a quarter too high, and absorption near the edge was often only half the measured."}, "notes": ["If p, d or f levels of Tl form a band edge, spin–orbit coupling mixes them, which can brighten a weak or forbidden transition, though not one that parity forbids, and can shrink the spread between polarisations.", "The onsets share the error of HSE06's gap. In our tests on 56 compounds of Tl, Pb or Bi, HSE06 without spin–orbit coupling missed the measured gap by 0.5 eV on average, and was usually too wide.", "Coordinates of k are in the reciprocal axes of the conventional cell.", "The remaining notes are on the crystal's structure and ground state.", "r²SCAN puts Cu's and Ag's filled d levels too high, so such a compound's gap is typically 0.6 to 1.1 eV too narrow, and can close.", "With spin–orbit coupling a gap in r²SCAN is usually too narrow, so it needn't be nearer the real one than the gap without."], "caution": "Some of these results are doubtful; see the notes after them.", "values": {"refractive_index_at_long_wavelengths": 2.49, "electronic_permittivity": 6.22, "refractive_index_at_589_nm": 2.68, "refractive_index_at_589_nm_by_polarisation": {"along a": 2.64, "along b": 2.65, "along c": 2.76}, "birefringence_at_long_wavelengths": 0.11, "birefringence_at_589_nm": 0.126, "abbe_number": 9.1, "onset_of_direct_absorption_at_1_per_μm_eV": 2.91, "onset_above_band_gap_eV": 0.16, "onset_of_direct_absorption_at_10_per_μm_eV": 3.31, "direct_absorption_at_589_nm_per_μm": 0, "efficiency_of_an_ideal_solar_cell_0.5_μm_thick_by_direct_absorption_percent": 5.7}, "structure": {"cell": {"a": 7.418, "b": 18.394, "c": 5.521}, "sites": [["Tl", "4b", 0.25, 0.1815, 0], ["Cu", "4a", 0, 0, 0.2263], ["Cu", "4b", 0.25, 0.394, 0.2082], ["Ta", "4b", 0.25, 0.3885, 0.7078], ["S", "4b", 0.25, 0.2909, 0.4538], ["S", "4b", 0.25, 0.493, 0.4713], ["S", "8c", 0, 0.394, 0.9524]], "relaxed_in": "r²SCAN", "starting_structure": "a calculated one from the Materials Project"}, "ground_state": {"method": "r²SCAN", "program": "dft", "energy_above_hull_meV_per_atom": 0, "magnetic_order": "none"}, "notes_on_the_results": {"notes": ["Every transition is moved up by 0.75 eV, which makes the least direct gap 2.78 eV, as in HSE06. The band gap in HSE06 is 2.75 eV, and without phonons nothing is absorbed between the two.", "The transition across r²SCAN's least direct gap, at the zone-boundary point k = (0, 0.5, 0.5), is weak: its Kane energy 2|p|²/m is 0.07 eV, as a mean over polarisations (0.22 along a, 0.00 along b and 0.00 along c). The first transition at that point whose mean Kane energy is 1 eV or more lies 1.40 eV higher.", "Some polarisation reaches 1 per μm at 2.81 eV, and at 3.03 eV all of them do, a spread of 0.22 eV. By axis, it is first reached at 2.81 eV along a, 2.92 eV along b and 3.03 eV along c.", "Up to 10 eV, the mean ε₂, smoothed by 0.1 eV, has peaks of 8.5 at 4.4 eV and 7.0 at 7.0 eV.", "Sunlight (AM1.5G) offers 3.6 mA/cm² above the band gap of 2.75 eV, of which a film 500 nm thick on a mirror, with no reflection at its front, absorbs 2.5. With only the radiative loss of a perfect absorber with that gap, a film's efficiency would be 5.7%.", "Spin–orbit coupling, which is left out, narrows the least direct gap by 0.30 eV, and may move the onsets by as much. The Abbe number would be lower, with the edge so near to blue light."]}, "run_times": {"this_property": ["HSE06 single point with band energies (16 atoms, 36 k-points, bands at 4 k-points): 62 s on 16 vCPUs (AMD EPYC).", "r²SCAN single point with independent-particle optics, 2 runs (16 atoms, 48 k-points): 62 s (1 k-point for the optics, 38 empty bands) and 14 min (80 empty bands, k·p interpolation between the k-points) on 4 vCPUs (AMD EPYC).", "Together these used 78 vCPU-minutes."]}}